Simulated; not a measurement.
{"property": "migration barrier, by several methods", "host": "BN", "host_structure": "zinc-blende", "defect": "interstitial Mn", "charge": 0, "unpaired_electrons": 1, "definition": "The highest point of the lowest path that was found on which the guest can travel without end in at least one direction, counted from the defect's lowest form (a form is a relaxed local minimum), at a fixed charge and spin. As for diffusion in equilibrium, the path needn't pass through that form, though a guest that starts there has to get out of it first. The guest may take a host atom's site while that atom stays beside it (within 3.3 Å for the lowest form, unless the path has a lower one, and about 4.7 Å on the way, or 0.3 Å more in the larger cell). It leaves out the energy to form the defect, and any trapping at others. That path is r²SCAN's, for travel in all three dimensions. A rough first look in r²SCAN tried the charges +3, +2, +1 and 0. This one was taken as the lowest of those over part of the gap. It needn't be the stable one at a given Fermi level.", "in_every_method": "The structures are r²SCAN's, in fixed supercells on the host's r²SCAN lattice, and the other methods' values are at those. A method shares the doubts of those that it builds on. There is no zero-point, thermal or spin–orbit term, and the two functionals have no added dispersion term. The number of unpaired electrons is held.", "check_against_measurements": "Only the two functionals were set against measurements of anything like this defect. The search can miss a lower form or path, which no later method would mend, and a measured barrier can include trapping or be along a harder direction.", "methods": [{"method": "r²SCAN", "program": "dft", "how": "Plane-wave PAW DFT, on the host's r²SCAN lattice, with the supercell fixed and all atoms free. Forms were relaxed from many starts and joined by climbing-image elastic bands, in r²SCAN at 420 eV, in 128 sites with one mean-value k-point. The search then went on from its low forms and hops in 432 sites with the Γ point. In all it took 183 relaxations and 170 bands in r²SCAN. r²SCAN's barrier is from single points on the deciding structures, at 520 eV with one mean-value k-point. Those runs were made earlier, and aren't among the times below.", "known_error": "It missed 10 loosely measured barriers of interstitials, most in nitrides, by 0.43 eV on average (at worst 1.15 too low).", "doubts": ["Some of these results are doubtful; see the notes after them."], "barrier_eV": 1.93, "notes_on_the_results": {"doubts": ["If the spin changes on the way, to 3 unpaired electrons, the barrier in r²SCAN could be as low as 1.60 eV. The crossing between the spins wasn't calculated.", "If the spin changes on the way, to 3 unpaired electrons, the barrier in HSE06 could be as low as 1.38 eV. The crossing between the spins wasn't calculated. That was in the earlier runs, in which HSE06 also relaxed the structures."]}}, {"method": "HSE06", "program": "dft", "how": "r²SCAN's value, plus the change from r²SCAN to HSE06 in self-consistent single points, in 128 sites at 520 eV with one mean-value k-point.", "known_error": "With its own structures it did about as well as r²SCAN on those.", "barrier_eV": 1.82}, {"method": "RPA+ on r²SCAN's orbitals", "program": "dft", "how": "r²SCAN's value, plus the change from r²SCAN to exact exchange with random-phase correlation and a local short-range correction, evaluated once on r²SCAN's orbitals. That is for the whole cell of 128 sites at 500 eV, without the cores' correlation, at the one k-point (½, ½, 0).", "known_error": "It wasn't checked on this sort of defect, and was no nearer than r²SCAN to other guests' measured barriers. Another k-point moved its change by up to 0.24 eV in a test with a small gap, and by 0.03 or less in four others.", "barrier_eV": 2.22, "each_run_with_its_scf": ["19.6 minutes on 32 vCPUs, with 27 GiB", "19.1 minutes on 32 vCPUs, with 27 GiB"]}, {"method": "RPA+ on HSE06's orbitals", "program": "dft", "how": "HSE06's value, plus the change from HSE06 to exact exchange with random-phase correlation and a local short-range correction, evaluated once on HSE06's orbitals. That is for the whole cell of 128 sites at 500 eV, without the cores' correlation, at the one k-point (½, ½, 0).", "known_error": "It wasn't checked on this sort of defect, and was no nearer than r²SCAN to other guests' measured barriers. Other k-points moved its change by up to 0.05 eV in five hops in Si and Ge.", "barrier_eV": 2.16, "each_run_with_its_scf": ["25.1 minutes on 32 vCPUs, with 34 GiB", "24.0 minutes on 32 vCPUs, with 34 GiB"]}, {"method": "CCSD(T) embedded in RPA+", "program": "dft", "how": "The value in RPA+ on HSE06's orbitals, plus the change when coupled cluster with singles, doubles and perturbative triples replaces it for 63 electrons on and around 1 Mn, 4 B and 6 N, in the same cell and at the same k-point. It keeps about 8 to 11 virtual natural orbitals for each occupied one, with an MP2 correction for more. The rest of the crystal stays in RPA+.", "known_error": "It wasn't checked on this sort of defect, and was no nearer than r²SCAN to other guests' measured barriers. A larger region or more virtual orbitals moved it by up to 0.03 eV in five simple closed-shell hops.", "barrier_eV": 2.23, "each_run_with_its_scf_and_rpa": ["81.4 minutes on 60 vCPUs, with 90 GiB", "93.1 minutes on 60 vCPUs, with 90 GiB"]}], "warnings_in_those_runs": {"correlation_precision": "With these settings, the correlated method runs partly below double precision."}, "structures": {"about": "r²SCAN's places in the smaller cell, in Å, of the atoms near the change, at the minimum and then at the saddle, where like atoms are paired by nearness. The saddle needn't lie beside the minimum, so the arrows needn't show a single hop, and an atom's periodic image may be nearer to the guest than the place that is shown. A star marks CCSD(T)'s region.", "unit_cell_ang": [[3.61, 0.0, 0.0], [0.0, 3.61, 0.0], [0.0, 0.0, 3.61]], "supercell_ang": [[0.0, 7.219, 7.219], [7.219, 0.0, 7.219], [7.219, 7.219, 0.0]], "atoms": ["Mn* 0.00 0.00 0.00 → -0.41 -0.33 0.54", "B* -0.80 -1.12 -1.12 → -0.76 -1.11 -1.07", "B* 1.11 1.24 -0.66 → 0.92 1.00 -0.78", "B* 1.11 -0.66 1.25 → 1.21 -0.68 1.33", "N* -0.07 -1.90 -0.08 → -0.04 -1.98 -0.15", "N* -1.89 0.22 0.22 → -2.06 0.35 0.16", "N* 0.05 0.15 2.04 → 0.28 0.06 2.19", "B* -1.01 1.10 1.10 → -1.19 1.28 0.90", "N* -0.07 -0.08 -1.90 → 0.05 0.06 -1.74", "N* 1.94 0.15 0.15 → 1.88 0.12 0.15", "N* 0.05 2.04 0.15 → -0.02 1.96 0.09", "N -1.76 -1.69 1.90 → -1.73 -1.65 1.87", "B -0.89 -2.63 0.96 → -0.87 -2.66 0.94", "B -2.68 -0.77 1.02 → -2.74 -0.72 1.01", "B -0.87 -0.80 2.84 → -0.80 -0.79 2.88", "B -0.89 0.96 -2.63 → -0.89 1.00 -2.60", "B 0.94 -0.83 -2.66 → 0.96 -0.81 -2.63", "B 0.94 -2.66 -0.83 → 0.98 -2.69 -0.85", "B 2.75 -0.80 -0.80 → 2.74 -0.81 -0.78", "B -2.68 1.02 -0.77 → -2.77 1.07 -0.84", "N 1.84 -1.71 -1.71 → 1.86 -1.71 -1.72", "N -1.88 -1.78 -1.78 → -1.84 -1.76 -1.78", "B -0.87 2.84 -0.80 → -0.89 2.84 -0.82", "N 1.85 -1.71 1.94 → 1.91 -1.76 1.98", "B 0.94 1.05 2.87 → 0.99 1.06 2.90", "N -1.81 1.97 1.97 → -1.84 1.99 1.97", "N -1.76 1.90 -1.69 → -1.79 1.93 -1.72", "B 2.78 1.05 1.05 → 2.76 1.04 1.03", "N 1.85 1.94 -1.71 → 1.82 1.90 -1.68", "B 0.94 2.87 1.05 → 0.92 2.82 1.03"]}, "run_times": ["r²SCAN single point, in the DFT code, 2 runs (129 atoms): 11 to 24 s each on 16 vCPUs (AMD EPYC).", "HSE06 single point, in the DFT code, 2 runs (129 atoms): 64 to 103 s each on 16 vCPUs (AMD EPYC).", "RPA+ single point on r²SCAN's orbitals, in the DFT code, 2 runs (129 atoms): 1,145 to 1,175 s each on 32 vCPUs (AMD EPYC).", "RPA+ single point on HSE06's orbitals, in the DFT code, 2 runs (129 atoms): 1,441 to 1,507 s each on 32 vCPUs (AMD EPYC).", "CCSD(T) within RPA+ single point on HSE06's orbitals, in the DFT code, 2 runs (129 atoms): 4,882 to 5,588 s each on 60 vCPUs (Intel Xeon)."]}